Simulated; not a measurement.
{"step": "SiI2CH3* → SiICH3* + I*", "face": "TiSi(210)", "about": "Part of a network of reactions for the thermal atomic layer deposition of TiSi on itself. The slab was cut from the crystal at rev-vdW-DF2's lattice (a = 6.520, b = 3.632, c = 4.994 Å), and is 8.2 Å thick, with its lowest 56% of atoms held and Si outermost. In rev-vdW-DF2 it had the lowest surface energy of 38 endings of 9 low-index faces that aren't polar, each in its smallest cell, at chemical potentials midway between those of the film's equilibria with its two neighbouring solids. In rev-vdW-DF2's tests of this slab with Cl, CO and an adatom, a finer k-mesh than the energies' moved an energy of adsorption by up to 0.005 eV (0.3%), a wider cell (where the site was the same) by 0.006 eV (0.4%), and more held layers by 0.03 eV (1.6%), where the percentages are of those energies' mean size.", "method": "Plane-wave PAW DFT in our DFT code. rev-vdW-DF2 made the structures and vibrations, from starts that learned potentials proposed, and r²SCAN+rVV10, optB88-vdW and RPBE are single points on those structures. optB88-vdW is close kin to rev-vdW-DF2, so their agreement shows little, and RPBE has no dispersion, so it binds large fragments too weakly. A star marks what is adsorbed. Each fragment is alone in its cell on a clean face, where a film that grows is crowded and rough. Energies are electronic, with no zero-point energy unless they say so. The slab is Ti32Si32, with its lowest 36 atoms held, in a cell of 0.97 nm² by 25 Å, with a dipole correction. Its k-mesh is 2×2 shifted for structures and 3×3 shifted for energies, which are extrapolated from a Gaussian smearing of 0.2 eV. Each energy had a search for lower electronic states. rev-vdW-DF2's also tested for a magnet, and the other methods have spin only where it found one. Wavenumbers are with the slab held still, so by the reduced mass the stretch of a bond to one of its atoms is too low, by up to about half where that atom is much the lighter. Reactants and products are each at their lowest found, and apart, from runs that aren't among those timed here. Atoms count as bonded within 1.22 times the sum of their covalent radii plus 0.1 Å, and hollows of different stacking aren't told apart.", "search": "The learned potential PET-MAD began 18 scans and 40 guesses with the bonds half made, and refined the lowest, which it also tried at 24 other places. Another learned potential climbed from 32 copies of the lowest tops. DFT tried 3 of the lowest paths, and a lower one may exist. Moves between sites and conformers are taken to be faster than the step. One calculator jumped between all these structures, which is the likely cause of any warning on its trajectory's energy.", "known_errors": ["Against 15 barriers of small molecules on Ru, Rh, Ir and NiAl, derived from measurements (three are those of functionals that match molecular beams, one of them RPBE), the mean absolute error was 0.41 eV (46% of the mean size) in rev-vdW-DF2, 0.50 (55%) in r²SCAN+rVV10, 0.35 (39%) in optB88-vdW and 0.16 (18%) in RPBE. On average rev-vdW-DF2 put the 7 from the gas 0.56 eV (77%) too low, the 5 splittings on the surface 0.29 eV (31%) too low and the 3 recombinations 0.28 eV (22%) too high. In rev-vdW-DF2, 29 differences between them of over 0.2 eV (0.87 on average) were 58% off, and 86% had the right sign. So rev-vdW-DF2 missed our pass mark (0.2 eV and 25%, with differences under 50% off and 85% right in sign). RPBE met it. Trends between faces are barely tested. No measured case had a halogen, a precursor or a large ligand, or was on Mo or a silicide.", "A random 162 steps were searched again on PET-MAD alone, about three times as hard and from another seed. In rev-vdW-DF2 its top was over 0.1 eV lower (about 14% of a typical barrier) in 24, and that much higher in 11. Only 10 of the lower ones were converged saddles that lead to the products, and those were at most 0.5 eV lower.", "As a test of the program alone, VASP made r²SCAN+rVV10 single points on the same structures for 1099 steps of smaller fragments without spin. Its barriers differed from our DFT code's by a mean 0.004 eV (0.6% of their mean size), and by at most 0.03."], "outcome": "The top is a saddle that was converged on DFT's forces, with a negative curvature along its mode. DFT relaxations from its two sides gave the structures before and after it. Those could stop at 0.05 eV/Å, so either may be a shelf and no true minimum.", "top_above_the_reactants_eV": {"rev-vdW-DF2": 0.05, "r²SCAN+rVV10": 0.07, "optB88-vdW": 0.05, "RPBE": 0.06, "range": "0.02 eV, of values near zero (0.02 eV without RPBE)"}, "reaction_energy_eV": {"rev-vdW-DF2": 0.03, "r²SCAN+rVV10": 0.02, "optB88-vdW": 0.06, "RPBE": 0.01, "range": "0.05 eV, of values near zero (0.04 eV without RPBE)", "signs": "too near zero to tell"}, "rates": {"about": "By transition-state theory, at kT/h over the highest in free energy of the top and the two sides, with no tunnelling, diffusion or count of equivalent paths. Where two fragments meet, a constant is per site, and is to be multiplied by both coverages. The adsorbate's atoms vibrate harmonically on a rigid slab, with imaginary modes and those under 50 cm⁻¹ raised to that, which understates the entropy of what is loosely bound.", "°C": [200, 300, 400], "forward": {"rev-vdW-DF2_zero_point_change_to_the_top_eV": -0.01, "rev-vdW-DF2_prefactor_over_the_top_at_300_°C_per_s": "5.3e+12", "log10_rate_constant_per_s": {"rev-vdW-DF2": [12.3, 12.4, 12.4], "r²SCAN+rVV10": [12.1, 12.2, 12.3], "optB88-vdW": [12.3, 12.4, 12.5], "RPBE": [12.2, 12.3, 12.4], "range": [0.2, 0.2, 0.2], "range_without_RPBE": [0.2, 0.2, 0.2]}}, "backward": {"rev-vdW-DF2_zero_point_change_to_the_top_eV": -0.01, "rev-vdW-DF2_prefactor_over_the_top_at_300_°C_per_s": "3.6e+12", "log10_rate_constant_per_s": {"rev-vdW-DF2": [12.4, 12.5, 12.5], "r²SCAN+rVV10": [12.2, 12.3, 12.3], "optB88-vdW": [12.8, 12.8, 12.8], "RPBE": [12.2, 12.3, 12.3], "range": [0.6, 0.5, 0.5], "range_without_RPBE": [0.6, 0.5, 0.5]}}}, "in_rev-vdW-DF2": {"apart": {"SiI2CH3*": "Si to 1 Ti; I to 1 Ti (×2)", "SiICH3*": "Si to 1 Si and 2 Ti; I to 1 Ti", "I*": "I to 2 Ti"}, "along_the_path": {"before": {"eV_against_the_top_on_the_structures_mesh": -0.05, "parting_Si5–I7_Å": 2.75, "bonded": "Si to 1 Ti; I to 1 Ti (×2)"}, "top": {"eV_against_the_top_on_the_structures_mesh": 0.0, "parting_Si5–I7_Å": 3.19, "bonded": "Si to 1 Si and 1 Ti; I to 1 Ti (×2)"}, "after": {"eV_against_the_top_on_the_structures_mesh": -0.14, "parting_Si5–I7_Å": 4.27, "bonded": "Si to 1 Si and 2 Ti; I to 1 Ti (×2)"}}, "at_the_top": {"bonds_to_the_slab_Å": {"Si5–Ti(s)": [2.45], "Si5–Si(s)": [2.85], "I6–Ti(s)": [2.83], "I7–Ti(s)": [2.77]}, "own_bonds_Å": {"C1–H2": 1.1, "C1–H3": 1.1, "C1–H4": 1.1, "C1–Si5": 1.9, "Si5–I6": 2.68}, "bader_charge_e": -0.68, "bader_charges_e": {"C1": -0.71, "H2": 0.04, "H3": 0.02, "H4": 0.04, "Si5": 0.87, "I6": -0.45, "I7": -0.48}, "work_function_eV": {"clean": 4.59, "with_it": 4.63}, "d_band_centre_of_the_bonded_atoms_when_clean_eV": 1.03, "largest_move_of_a_slab_atom_Å": 0.22, "wavenumbers_cm-1": "85i 29 36 39 61 95 96 110 146 164 179 259 656 710 754 1204 1381 1389 2936 3016 3041", "structure_Å": "C1 0.00 0.00 3.10; H2 -0.61 -0.01 4.01; H3 0.42 1.01 2.96; H4 0.83 -0.72 3.21; Si5 -1.03 -0.43 1.57; I6 -2.13 -2.68 2.53; I7 -3.67 1.09 2.54; Ti(s) -1.00 0.04 -0.84; Si(s) 0.72 -2.04 0.01; Ti(s) -1.65 -3.03 -0.24; Ti(s) -3.90 1.38 -0.20"}}, "run_times": ["a search for a fragment's poses with the learned potential PET-MAD (71 atoms): 336 s on 16 vCPUs (Intel Xeon).", "a search for a step's saddles with the learned potential PET-MAD (71 atoms): 311 s on 16 vCPUs (AMD EPYC).", "rev-vdW-DF2 search for a saddle and its ends in our DFT code, with the learned potential PET-MAD choosing the steps (71 atoms): 859 s on 16 vCPUs (Intel Xeon).", "rev-vdW-DF2 relaxation of a slab in our DFT code (64 atoms): 52 s on 16 vCPUs (Intel Xeon).", "rev-vdW-DF2 single point on a slab in our DFT code, with a search for lower electronic states, 3 runs (64 to 71 atoms): 60 to 227 s each on 16 vCPUs (AMD EPYC, Intel Xeon).", "r²SCAN+rVV10 single point on a slab in our DFT code, with a search for lower electronic states, 2 runs (64 to 71 atoms): 101 to 346 s each on 16 vCPUs (AMD EPYC, Intel Xeon).", "optB88-vdW single point on a slab in our DFT code, with a search for lower electronic states, 2 runs (64 to 71 atoms): 72 to 84 s each on 16 vCPUs (Intel Xeon).", "RPBE single point on a slab in our DFT code, with a search for lower electronic states, 2 runs (64 to 71 atoms): 32 to 35 s each on 16 vCPUs (Intel Xeon).", "searches for saddles and their ends with a learned potential, and not DFT (71 atoms): 18 s on one shared H100.", "rev-vdW-DF2 force constants of an adsorbate by finite differences in our DFT code, 2 runs (71 atoms): 140 to 652 s each on 16 vCPUs (AMD EPYC)."]}